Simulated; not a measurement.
{"formula": "Bi2Si2O7", "space_group": "C2/m", "property": "point defect", "of": {"defect": "P on Si's site"}, "method": {"name": "r²SCAN supercell at one k-point, searched from several starting structures in PBEsol, corrected for its size, and set against HSE06's band edges", "program": "VASP 6.6.1, with our DFT code for the band edges and the permittivity, and pydefect 0.10.1 for the correction"}, "notes": ["Charges from +1 to −1 were calculated, in a supercell of 88 atoms whose images lie 10.8 Å apart. There, at one mean-value k-point, away from Γ, VASP relaxed twelve defect structures with PBEsol, and then, with r²SCAN, the best at each charge that the defect held. A relaxation stops, often at its first step in the second functional, once it is predicted to gain under 4 meV more in the first or 8 meV in the second, and that gain is counted. One that runs out of steps may have up to 50 meV left. The size correction (after Kumagai and Oba) uses a static permittivity of 11 to 26 by axis.", "Only the nearest neighbours are listed, so longer bonds may be left out. In such a compound of Bi, HSE06's gap may be too wide as well as too narrow, and the levels' depths err with it. The edges' error also passes into the formation energies of charged states, and of those with a shallow or localised carrier.", "The remaining notes are on the crystal's structure and ground state.", "With spin–orbit coupling a gap in r²SCAN is usually too narrow, so it needn't be nearer the real one than the gap without."], "caution": "Some of these results are doubtful; see the notes after them.", "structure": {"cell": {"a": 7.093, "b": 9.271, "c": 4.714, "beta": 99.98}, "sites": [["Bi", "4g", 0, 0.306, 0], ["Si", "4i", 0.2185, 0, 0.4285], ["O", "2c", 0, 0, 0.5], ["O", "4i", 0.3692, 0, 0.7355], ["O", "8j", 0.2503, 0.1455, 0.251]], "relaxed_in": "r²SCAN", "starting_structure": "a calculated one, made by putting other elements into a structure from the Materials Project or the Crystallography Open Database and relaxing it with the learned potential PET-OMat"}, "values": {"host_band_gap_eV": 3.48, "stable_charges": [1, 0], "further_charges_may_be_stable": true, "transition_levels": [{"charges": "+1/0", "above_valence_band_eV": 2.73, "below_conduction_band_eV": 0.75, "kind": "electron localised at the defect"}], "formation_energy_with_fermi_level_at_valence_band_top_eV": {"+1": -1.98, "0": 0.76, "-1": 5.18}, "formation_energy_with_fermi_level_in_mid_gap_eV": -0.24, "growth_for_these_energies": {"favours_the_defect": "most", "chemical_potentials_from_elements_at_0_K_eV": {"P": -3.06, "Si": -4.33}, "in_equilibrium_with": ["the phases into which the crystal would decompose, in its place", "elemental Bi", "solid Bi₄Si₃O₁₂ from the Materials Project", "solid BiPO₄ from the Materials Project"]}, "unpaired_electrons": {"+1": 0, "0": 1}, "capture_of_a_carrier": {"charge_before": 0, "captures": "hole", "zero_phonon_line_eV": 2.73, "relaxation_energy_eV": 1.75, "mean_phonon_energy_meV": 39, "huang_rhys_factor": 45.0, "classical_barrier_to_nonradiative_capture_eV": 0.14, "emission_peak_if_radiative_eV": 0.98, "emission_width_at_300_K_eV": 0.77}}, "ground_state": {"method": "r²SCAN", "program": "our DFT code", "energy_above_hull_meV_per_atom": 53, "magnetic_order": "none"}, "notes_on_the_results": {"notes": ["Aligned by the mean electrostatic potential, HSE06's valence-band top lies 0.52 eV below r²SCAN's, and its conduction-band bottom 0.23 eV above r²SCAN's, whose gap is 2.73 eV with the supercell's settings. These values leave out spin–orbit coupling, which narrows the ground state's gap by 0.46 eV. Unless it is said below, a deep level stays put while those edges move, so its depth changes by that edge's shift.", "At the level (+1/0) the electron is localised on a single Bi (one with 6 O neighbours). Its energy is taken from the orbital that it fills, in the distorted cell with that orbital empty, since r²SCAN would spread it out, and moves with the conduction-band bottom from r²SCAN to HSE06. It isn't known whether the defect can turn negative, since no starting structure put a second electron into the first one's distortion.", "At a charge of +1, it has 4 O at 1.52 to 1.57 Å, where Si had 4 O at 1.63 Å. At a charge of 0 the defect has the localised electron. 71% of its orbital is on one Bi, with 8% on one O nearby. The Bi's 6 bonds to O, of 2.22 to 2.50 Å, change by between −0.08 and +0.85 Å. The Bi moves 0.22 Å relative to those neighbours.", "These energies put the crystal 53 meV per atom above its competing phases of other formulas, so it is taken as level with them, which narrows the chemical potentials' range or fixes them.", "At a charge of 0 the defect can capture a hole from the valence-band top, which frees 2.73 eV. The atoms then move, by 8.2 amu^½ Å in mass-weighted distance, and give 1.75 eV to phonons, so the emission peaks at 0.98 eV. Of that relaxation, 0.35 eV is the correction for the cell's size, mostly for the ions' polarisation beyond it. The motion and its forces are only those within the cell. By the forces that set off that motion, the phonons' mean energy is 39 meV, and so the Huang–Rhys factor is 45. That makes the band 0.62 eV wide at half its height in the cold, and 0.77 eV at 300 K. The two states' parabolas cross 0.14 eV up, which is the classical barrier to capture without light. Any error in HSE06's gap passes into these energies. Stiff modes rule the phonons' mean energy, so the Huang–Rhys factor is a lower bound. In our tests in GaN, this method's emission peaks were 0.15 to 0.9 eV too low.", "By this method an electron also traps itself in the perfect crystal, by 0.45 eV, so no more than the rest of its depth binds it to the defect.", "O₂ is taken as no richer than at 1000 K and 1 bar, and all else is at 0 K. With the Fermi level less than 1.98 eV above the valence-band top its energy is below zero, so it would form until it had pushed the Fermi level back. No growth is in equilibrium with so unstable a crystal. Its own atoms' chemical potentials are on average 0.05 eV higher than those that are used, and one element's may be many times that, which would shift the formation energies, but not the levels.", "The remaining notes are on the crystal's structure and ground state.", "Without spin–orbit coupling, a wide gap in r²SCAN of an oxide of Bi is typically within about 10% of the measured edge of absorption."], "on_the_method": {"known_error": "Twenty donors' levels were 0.15 eV from measured ones on average, but the seven deeper than 0.1 eV were 0.4 off and the worst 1.4; formation energies were 0.5 eV off for Schottky and Frenkel pairs, nearly all in halides, and a like calculation of neutral oxygen vacancies was 0.8 eV off."}}, "run_times": {"this_property": ["Our DFT code, r²SCAN single point (11 atoms, 75 k-points): 6 s on 4 vCPUs (Intel Xeon 6975P-C).", "Our DFT code, HSE06 single point with band energies (11 atoms, 75 k-points, bands at 2 k-points): 27 s on 16 vCPUs (AMD EPYC).", "Our DFT code, r²SCAN single point with band energies (11 atoms, 128 k-points, bands at 4 k-points): 7 s on 4 vCPUs (Intel Xeon 6975P-C).", "Our DFT code, r²SCAN DFPT Γ-point phonons, permittivity and Born charges with their ground state (11 atoms, 96 k-points, further k-points of its own for the field's response): 25 s on 16 vCPUs (AMD EPYC).", "pydefect, finite-size charge corrections, 18 runs: 2 to 3 s each on 4 vCPUs, summing to 40 s.", "Its runs, timed or not, include those on the perfect crystal, and any on an element, but not those behind its hull of competing phases."]}}